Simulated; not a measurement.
{"material": "amorphous Nb₃₄Zr₃₀Y₂₀Sc₁₆ oxide", "nominal_atomic_percent": {"Nb": 11.37, "O": 66.56, "Sc": 5.35, "Y": 6.69, "Zr": 10.03}, "how_its_cells_were_made": "The learned potential PET-MAD-S 1.6 cooled 6 melts of about 100 atoms (starting temperature 3700 to 4300 K) at 86 to 240 K/ps, with its pressure corrected to DFT's, to 45% of their starting temperature, and then to 300 K in a few ps. VASP, in r²SCAN+rVV10 without spin, then relaxed each glass's atoms and volume at 0 K. Springs kept the hot anions from pairing. So fast a quench leaves more disorder than a real glass has, and the composition may really crystallise or unmix.", "cell": "Number 3 of 6. One cell's values scatter about the glass's.", "atoms_in_the_cell": {"Nb": 11, "O": 64, "Sc": 5, "Y": 6, "Zr": 10}, "structure": {"method": "A learned potential's quench, last relaxed in r²SCAN+rVV10 by our DFT code.", "cubic_cell_side_angstrom": 10.727, "positions_angstrom": {"Nb": [[1.73, 1.69, 0.29], [7.45, 10.61, 0.99], [2.51, 2.18, 4.35], [6.35, 2.79, 0.7], [2.68, 9.5, 9.06], [8.88, 3.58, 5.63], [6.72, 5.51, 8.61], [7.73, 8.44, 8.81], [6.18, 7.44, 2.67], [4.57, 5.19, 5.44], [6.8, 0.08, 7.01]], "O": [[3.08, 7.37, 9.08], [5.17, 0.66, 6.29], [10.14, 8.75, 2.86], [9.68, 2.54, 7.07], [9.14, 7.82, 5.08], [1.56, 3.71, 4.66], [6.05, 7.44, 8.89], [7.81, 6.81, 2.03], [7.14, 8.58, 3.86], [2.29, 9.2, 4.79], [6.57, 9.96, 8.77], [5.95, 8.83, 6.34], [2.4, 8.86, 2.19], [4.7, 8.75, 3.58], [8.07, 6.99, 7.47], [3.64, 9.36, 7.46], [1.19, 1.17, 3.42], [7.26, 1.69, 7.75], [2.82, 5.25, 0.52], [8.2, 4.44, 7.73], [10.12, 1.26, 9.19], [3.91, 7.39, 5.54], [6.04, 1.11, 1.83], [0.83, 9.86, 7.97], [7.99, 6.36, 9.93], [0.94, 6.16, 9.93], [2.36, 1.47, 6.06], [7.46, 1.35, 10.44], [9.73, 4.19, 10.26], [4.57, 3.11, 0.41], [9.76, 8.25, 8.85], [1.13, 6.63, 1.86], [7.09, 3.87, 9.93], [3.2, 5.4, 6.75], [6.02, 6.24, 4.15], [8.03, 3.08, 1.7], [6.13, 4.63, 1.63], [8.52, 9.55, 10.49], [4.04, 0.54, 3.98], [3.53, 5.43, 3.81], [7.46, 0.39, 5.12], [2.22, 0.63, 9.37], [4.97, 5.1, 8.92], [4.48, 3.38, 5.5], [5.92, 5.93, 6.7], [3.11, 1.11, 1.21], [8.44, 9.54, 7.18], [6.27, 9.19, 1.33], [10.46, 10.09, 5.18], [1.24, 8.87, 10.37], [0.86, 4.35, 7.6], [3.95, 2.96, 3.09], [4.36, 6.92, 1.84], [1.11, 6.81, 4.4], [9.48, 2.38, 4.39], [7.12, 3.59, 5.12], [0.46, 6.93, 6.99], [9.78, 5.16, 5.1], [1.1, 3.09, 1.54], [8.63, 0.21, 2.39], [3.76, 9.35, 10.57], [9.84, 5.09, 2.12], [0.25, 0.56, 0.82], [1.78, 3.13, 9.71]], "Sc": [[4.45, 7.42, 7.54], [1.16, 5.34, 5.88], [7.14, 7.35, 5.64], [8.15, 5.08, 0.92], [1.04, 9.9, 3.44]], "Y": [[2.69, 5.0, 8.92], [4.27, 10.2, 1.93], [5.8, 1.93, 4.38], [9.98, 5.89, 8.54], [9.95, 2.21, 2.37], [1.02, 2.05, 7.72]], "Zr": [[10.45, 10.05, 9.8], [8.63, 2.66, 8.91], [2.47, 7.44, 0.51], [10.16, 6.77, 3.37], [4.16, 9.72, 5.4], [0.64, 4.89, 0.73], [2.96, 7.46, 3.69], [4.15, 4.58, 1.9], [8.76, 9.77, 4.2], [10.38, 8.68, 6.75]]}}, "density": {"method": "The volume that VASP's r²SCAN+rVV10 gave after the learned potential's quench.", "known_error": "It was 4% from the measured density (root mean square) in 45 oxide glasses and dense films.", "g_per_cm3": 5.0}, "thermal_conductivity": {"method": "Calculated by the harmonic theory of Allen and Feldman, in r²SCAN+rVV10 without spin, by our plane-wave PAW DFT code. That relaxed the cell's atoms again at its volume, to 0.003 eV/Å, and found its force constants by perturbation theory, at 500 eV and Γ. They were interpolated to 4×4×4 wavevectors, with the long-ranged forces of the Born charges. A mode's diffusivity sums its couplings to the others by the heat flux, and we gave that sum's delta function a Gaussian's standard deviation of 1.2 meV, which is four spacings of the lower half of the modes. The modes have Bose–Einstein statistics, and the structure is frozen at every temperature. Anharmonicity, the long free paths of sound waves, any electrons' heat and a film's interfaces are left out.", "known_error": "It usually reads low, and it failed its check on films. For about 55 bulk oxide glasses at room temperature, it gave a median 0.8 of the measured value, and 0.65 to 1.1 for eight in ten. About a quarter of those were measured as diffusivities, which we multiplied by our own heat capacities. For 19 oxide and nitride films the median was 0.8 too, but that range was 0.5 to 1.6, and it predicted the changes between one laboratory's films no better than assuming none. In–Zn and In–Ga–Zn oxides read 0.45 to 0.75, and no oxide of Hf or Zr could be checked. Other temperatures are nearly unchecked, and the cold values can be much lower still, as Si₃N₄'s was at 100 K.", "at_300_k_w_per_m_k": 0.932, "along_x_y_and_z_at_300_k_w_per_m_k": [0.954, 0.951, 0.892], "by_temperature_w_per_m_k": {"100 K": 0.437, "150 K": 0.627, "200 K": 0.766, "250 K": 0.863, "300 K": 0.932, "400 K": 1.02, "500 K": 1.07, "600 K": 1.09}}, "dielectric_response": {"method": "Perturbation theory in r²SCAN+rVV10 by our DFT code, on a shifted 2×2×2 mesh, with the ions' part from the harmonic modes at Γ. One soft mode can dominate that part in a cell.", "known_error": "These weren't themselves checked against measurements. In 356 oxide cells both constants were a median 2% above those of a method in VASP, whose static constant erred by about 25% against measured oxides. That one was 1.6 to 1.8 times too high for five of nine films with much La or Zr, and only 0.4 to 0.6 of the four highest measured constants, those of Nb₂O₅, SrTa₂O₆, LaLuO₃ and a bismuth borate.", "electronic_dielectric_constant": 4.57, "static_dielectric_constant": 21.6, "mean_born_charges_e": {"Nb": 5.66, "O": -2.46, "Sc": 3.82, "Y": 4.13, "Zr": 5.16}}, "notes_on_the_results": {"remarks": ["1 of the 6 melts showed Bragg peaks at first, and ended amorphous only when cooled again, faster."]}, "run_times": ["r²SCAN+rVV10 relaxation, perturbation theory with a field and Allen–Feldman sums in our DFT code (96 atoms): 622 s on 16 vCPUs (AMD EPYC)."]}